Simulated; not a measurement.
{"material": "amorphous Hf₀.₈Sc₀.₂O₁.₉ on GaN", "family": "amorphous insulators on GaN and silicon carbide", "design": {"channel": "GaN", "host": "Hf", "guest": "Sc", "share": 0.2, "nitrogen": 0}, "what": "one periodic stack of amorphous Hf₀.₈Sc₀.₂O₁.₉ and GaN(0001), with two interfaces", "formula": "Ga120Hf32Sc8H18N120O85", "method": "Quenched from the melt with the learned potential PET-MAD, and partly relaxed in r²SCAN with the channel's inner planes held. The barriers use this stack's line-up, HSE06 edges for the channel, and dielectric-dependent PBE0 edges for the vibrating glass. The channel is two mirrored halves, whose backs are capped with hydrogen and face each other across a gap.", "check_against_measurements": {"summary": "Barriers for holes were compared with 18 photoemission values from three groups, mostly of simple oxides on GaN. A change of insulator within one group's values was 0.63 eV off, against 1.03 eV for predicting no change, but among the metal oxides alone it was hardly better than predicting no change. Barriers for electrons failed the same check (1.6 eV off, no better than no change), and oxynitrides, the interface's own dipole and the other properties are unchecked.", "properties": {"barrier for holes": {"bar": "missed, with an error in a change of 0.63 eV, where 0.5 was allowed and predicting no change gives 1.03", "least_change_taken_as_resolved": "0.65 eV"}}, "failed": {"barrier for electrons": "an error in a change of 1.63 eV, against a bar of 0.50 and 1.60 for predicting no change"}}, "known_limit": "Against 12 measured cases on GaN and SiC, ten of this method's conduction edges were within about 0.8 eV, as often high as low. MgO's was about 3 eV too low, and that of an oxide of Al and Ti 1.5 eV too high. So a change in the barrier for electrons between insulators was no better than predicting none.", "caveats": ["By our own rule, a cell is partly crystallised if its cations' strongest Bragg peak is over half a perfect crystal's. Glassy ones have 0.15 to 0.4 of it, and some lie between.", "The hybrid's gaps of these glasses can miss those of real films by about 2 eV either way. Silica's is 9.9 eV against a measured 8.9 (Afanas'ev and Stesmans, 2000), and MgO's barriers on GaN are 2.3 eV for holes and 0.1 for electrons, against a measured 1.2 and 2.8 (Supardan and colleagues, 2019)."], "against_photoemission": "This very pair wasn't compared. In the check's HfO₂ on GaN, the barrier for holes is 0.31 eV above the median of 2 series of measurements (whose values span 1.3 eV). This design may miss by another amount.", "quench_ps": 13.8, "partly_crystallised": false, "strongest_bragg_peak_of_the_cations": 0.44, "barriers_ev": {"electrons": 1.669, "holes": 1.412}, "r2scan_gap_at_one_k_point_ev": 2.205, "largest_force_left_ev_angstrom": 0.089, "structure_from_learned_potential": {"lattice_angstrom": [[9.567, 5.524, 0.0], [-9.567, 5.524, 0.0], [0.0, 0.0, 46.549]], "sites_fractional": [["Ga", 0.9965, 0.4928, 0.6032], ["Ga", 0.1576, 0.8209, 0.6026], ["Ga", 0.9941, 0.9917, 0.6019], ["Ga", 0.1629, 0.3266, 0.6023], ["Ga", 0.3297, 0.6604, 0.6017], ["Ga", 0.3263, 0.1585, 0.6023], ["Ga", 0.4922, 0.4906, 0.6026], ["Ga", 0.6629, 0.827, 0.6013], ["Ga", 0.4928, 0.9921, 0.6014], ["Ga", 0.6584, 0.3233, 0.6028], ["Ga", 0.8294, 0.6611, 0.6028], ["Ga", 0.8262, 0.158, 0.6029], ["N", 0.1609, 0.6569, 0.5882], ["N", 0.3248, 0.9902, 0.5893], ["N", 0.1609, 0.1592, 0.589], ["N", 0.3294, 0.4928, 0.5882], ["N", 0.4968, 0.828, 0.5885], ["N", 0.4945, 0.3246, 0.5886], ["N", 0.6616, 0.6589, 0.5894], ["N", 0.8288, 0.9952, 0.5884], ["N", 0.6607, 0.16, 0.5886], ["N", 0.8282, 0.4925, 0.5903], ["N", 0.9939, 0.825, 0.5882], ["N", 0.9942, 0.3256, 0.5896], ["Ga", 0.1659, 0.6653, 0.5468], ["Ga", 0.3319, 0.9986, 0.5471], ["Ga", 0.166, 0.1659, 0.547], ["Ga", 0.3331, 0.4992, 0.5468], ["Ga", 0.4996, 0.8326, 0.5467], ["Ga", 0.4995, 0.3323, 0.5469], ["Ga", 0.6662, 0.6655, 0.5471], ["Ga", 0.833, 0.9999, 0.5468], ["Ga", 0.6663, 0.1662, 0.5469], ["Ga", 0.833, 0.4992, 0.5475], ["Ga", 0.9994, 0.8322, 0.5468], ["Ga", 0.9994, 0.3325, 0.5473], ["N", 0.0, 0.5, 0.5332], ["N", 0.1667, 0.8333, 0.5332], ["N", 0.0, 0.0, 0.5332], ["N", 0.1667, 0.3333, 0.5332], ["N", 0.3333, 0.6667, 0.5332], ["N", 0.3333, 0.1667, 0.5332], ["N", 0.5, 0.5, 0.5332], ["N", 0.6667, 0.8333, 0.5332], ["N", 0.5, 0.0, 0.5332], ["N", 0.6667, 0.3333, 0.5332], ["N", 0.8333, 0.6667, 0.5332], ["N", 0.8333, 0.1667, 0.5332], ["Ga", 0.0, 0.5, 0.4912], ["Ga", 0.1667, 0.8333, 0.4912], ["Ga", 0.0, 0.0, 0.4912], ["Ga", 0.1667, 0.3333, 0.4912], ["Ga", 0.3333, 0.6667, 0.4912], ["Ga", 0.3333, 0.1667, 0.4912], ["Ga", 0.5, 0.5, 0.4912], ["Ga", 0.6667, 0.8333, 0.4912], ["Ga", 0.5, 0.0, 0.4912], ["Ga", 0.6667, 0.3333, 0.4912], ["Ga", 0.8333, 0.6667, 0.4912], ["Ga", 0.8333, 0.1667, 0.4912], ["N", 0.1667, 0.6667, 0.4774], ["N", 0.3333, 1.0, 0.4774], ["N", 0.1667, 0.1667, 0.4774], ["N", 0.3333, 0.5, 0.4774], ["N", 0.5, 0.8333, 0.4774], ["N", 0.5, 0.3333, 0.4774], ["N", 0.6667, 0.6667, 0.4774], ["N", 0.8333, 1.0, 0.4774], ["N", 0.6667, 0.1667, 0.4774], ["N", 0.8333, 0.5, 0.4774], ["N", 0.0, 0.8333, 0.4774], ["N", 1.0, 0.3333, 0.4774], ["Ga", 0.1667, 0.6667, 0.4354], ["Ga", 0.3333, 1.0, 0.4354], ["Ga", 0.1667, 0.1667, 0.4354], ["Ga", 0.3333, 0.5, 0.4354], ["Ga", 0.5, 0.8333, 0.4354], ["Ga", 0.5, 0.3333, 0.4354], ["Ga", 0.6667, 0.6667, 0.4354], ["Ga", 0.8333, 1.0, 0.4354], ["Ga", 0.6667, 0.1667, 0.4354], ["Ga", 0.8333, 0.5, 0.4354], ["Ga", 0.0, 0.8333, 0.4354], ["Ga", 1.0, 0.3333, 0.4354], ["N", 0.0, 0.5, 0.4216], ["N", 0.1667, 0.8333, 0.4216], ["N", 0.0, 0.0, 0.4216], ["N", 0.1667, 0.3333, 0.4216], ["N", 0.3333, 0.6667, 0.4216], ["N", 0.3333, 0.1667, 0.4216], ["N", 0.5, 0.5, 0.4216], ["N", 0.6667, 0.8333, 0.4216], ["N", 0.5, 0.0, 0.4216], ["N", 0.6667, 0.3333, 0.4216], ["N", 0.8333, 0.6667, 0.4216], ["N", 0.8333, 0.1667, 0.4216], ["Ga", 0.0, 0.5, 0.3796], ["Ga", 0.1667, 0.8333, 0.3796], ["Ga", 0.0, 0.0, 0.3796], ["Ga", 0.1667, 0.3333, 0.3796], ["Ga", 0.3333, 0.6667, 0.3796], ["Ga", 0.3333, 0.1667, 0.3796], ["Ga", 0.5, 0.5, 0.3796], ["Ga", 0.6667, 0.8333, 0.3796], ["Ga", 0.5, 0.0, 0.3796], ["Ga", 0.6667, 0.3333, 0.3796], ["Ga", 0.8333, 0.6667, 0.3796], ["Ga", 0.8333, 0.1667, 0.3796], ["N", 0.1667, 0.6667, 0.3658], ["N", 0.3333, 1.0, 0.3658], ["N", 0.1667, 0.1667, 0.3658], ["N", 0.3333, 0.5, 0.3658], ["N", 0.5, 0.8333, 0.3658], ["N", 0.5, 0.3333, 0.3658], ["N", 0.6667, 0.6667, 0.3658], ["N", 0.8333, 1.0, 0.3658], ["N", 0.6667, 0.1667, 0.3658], ["N", 0.8333, 0.5, 0.3658], ["N", 0.0, 0.8333, 0.3658], ["N", 1.0, 0.3333, 0.3658], ["H", 0.3333, 1.0, 0.3439], ["H", 0.1667, 0.1667, 0.3439], ["H", 0.3333, 0.5, 0.3439], ["H", 0.5, 0.8333, 0.3439], ["H", 0.6667, 0.6667, 0.3439], ["H", 0.6667, 0.1667, 0.3439], ["H", 0.8333, 0.5, 0.3439], ["H", 0.0, 0.8333, 0.3439], ["H", 1.0, 0.3333, 0.3439], ["Ga", 0.0021, 0.5005, 0.0011], ["Ga", 0.1663, 0.8324, 0.0008], ["Ga", 0.005, 0.0007, 0.9996], ["Ga", 0.1724, 0.3402, 0.9994], ["Ga", 0.3399, 0.6717, 0.9987], ["Ga", 0.3386, 0.1703, 0.0007], ["Ga", 0.5029, 0.5033, 0.9994], ["Ga", 0.673, 0.8393, 0.9993], ["Ga", 0.5029, 0.0021, 0.0009], ["Ga", 0.6717, 0.3384, 0.0006], ["Ga", 0.837, 0.6722, 0.0008], ["Ga", 0.8391, 0.1668, 0.9986], ["N", 0.1713, 0.6666, 0.0132], ["N", 0.3356, 0.0021, 0.0142], ["N", 0.1716, 0.172, 0.0126], ["N", 0.3378, 0.5048, 0.0135], ["N", 0.5044, 0.8361, 0.0138], ["N", 0.5038, 0.3375, 0.014], ["N", 0.6675, 0.6701, 0.0131], ["N", 0.8386, 0.003, 0.0139], ["N", 0.6725, 0.1698, 0.0125], ["N", 0.8372, 0.5037, 0.0146], ["N", 0.0035, 0.836, 0.0148], ["N", 0.0029, 0.3334, 0.0136], ["Ga", 0.1678, 0.6666, 0.0555], ["Ga", 0.3336, 0.0002, 0.0559], ["Ga", 0.1671, 0.1674, 0.0552], ["Ga", 0.334, 0.5008, 0.0554], ["Ga", 0.5006, 0.8332, 0.0556], ["Ga", 0.5005, 0.3341, 0.0558], ["Ga", 0.6666, 0.6672, 0.0554], ["Ga", 0.834, 0.0004, 0.0555], ["Ga", 0.6681, 0.1672, 0.0553], ["Ga", 0.8339, 0.5006, 0.0561], ["Ga", 0.0005, 0.8339, 0.0561], ["Ga", 0.0002, 0.3328, 0.0556], ["N", 0.0, 0.5, 0.0695], ["N", 0.1667, 0.8333, 0.0695], ["N", 0.0, 0.0, 0.0695], ["N", 0.1667, 0.3333, 0.0695], ["N", 0.3333, 0.6667, 0.0695], ["N", 0.3333, 0.1667, 0.0695], ["N", 0.5, 0.5, 0.0695], ["N", 0.6667, 0.8333, 0.0695], ["N", 0.5, 0.0, 0.0695], ["N", 0.6667, 0.3333, 0.0695], ["N", 0.8333, 0.6667, 0.0695], ["N", 0.8333, 0.1667, 0.0695], ["Ga", 0.0, 0.5, 0.1116], ["Ga", 0.1667, 0.8333, 0.1116], ["Ga", 0.0, 0.0, 0.1116], ["Ga", 0.1667, 0.3333, 0.1116], ["Ga", 0.3333, 0.6667, 0.1116], ["Ga", 0.3333, 0.1667, 0.1116], ["Ga", 0.5, 0.5, 0.1116], ["Ga", 0.6667, 0.8333, 0.1116], ["Ga", 0.5, 0.0, 0.1116], ["Ga", 0.6667, 0.3333, 0.1116], ["Ga", 0.8333, 0.6667, 0.1116], ["Ga", 0.8333, 0.1667, 0.1116], ["N", 0.1667, 0.6667, 0.1253], ["N", 0.3333, 1.0, 0.1253], ["N", 0.1667, 0.1667, 0.1253], ["N", 0.3333, 0.5, 0.1253], ["N", 0.5, 0.8333, 0.1253], ["N", 0.5, 0.3333, 0.1253], ["N", 0.6667, 0.6667, 0.1253], ["N", 0.8333, 1.0, 0.1253], ["N", 0.6667, 0.1667, 0.1253], ["N", 0.8333, 0.5, 0.1253], ["N", 0.0, 0.8333, 0.1253], ["N", 1.0, 0.3333, 0.1253], ["Ga", 0.1667, 0.6667, 0.1674], ["Ga", 0.3333, 1.0, 0.1674], ["Ga", 0.1667, 0.1667, 0.1674], ["Ga", 0.3333, 0.5, 0.1674], ["Ga", 0.5, 0.8333, 0.1674], ["Ga", 0.5, 0.3333, 0.1674], ["Ga", 0.6667, 0.6667, 0.1674], ["Ga", 0.8333, 1.0, 0.1674], ["Ga", 0.6667, 0.1667, 0.1674], ["Ga", 0.8333, 0.5, 0.1674], ["Ga", 0.0, 0.8333, 0.1674], ["Ga", 1.0, 0.3333, 0.1674], ["N", 0.0, 0.5, 0.1811], ["N", 0.1667, 0.8333, 0.1811], ["N", 0.0, 0.0, 0.1811], ["N", 0.1667, 0.3333, 0.1811], ["N", 0.3333, 0.6667, 0.1811], ["N", 0.3333, 0.1667, 0.1811], ["N", 0.5, 0.5, 0.1811], ["N", 0.6667, 0.8333, 0.1811], ["N", 0.5, 0.0, 0.1811], ["N", 0.6667, 0.3333, 0.1811], ["N", 0.8333, 0.6667, 0.1811], ["N", 0.8333, 0.1667, 0.1811], ["Ga", 0.0, 0.5, 0.2232], ["Ga", 0.1667, 0.8333, 0.2232], ["Ga", 0.0, 0.0, 0.2232], ["Ga", 0.1667, 0.3333, 0.2232], ["Ga", 0.3333, 0.6667, 0.2232], ["Ga", 0.3333, 0.1667, 0.2232], ["Ga", 0.5, 0.5, 0.2232], ["Ga", 0.6667, 0.8333, 0.2232], ["Ga", 0.5, 0.0, 0.2232], ["Ga", 0.6667, 0.3333, 0.2232], ["Ga", 0.8333, 0.6667, 0.2232], ["Ga", 0.8333, 0.1667, 0.2232], ["N", 0.1667, 0.6667, 0.2369], ["N", 0.3333, 1.0, 0.2369], ["N", 0.1667, 0.1667, 0.2369], ["N", 0.3333, 0.5, 0.2369], ["N", 0.5, 0.8333, 0.2369], ["N", 0.5, 0.3333, 0.2369], ["N", 0.6667, 0.6667, 0.2369], ["N", 0.8333, 1.0, 0.2369], ["N", 0.6667, 0.1667, 0.2369], ["N", 0.8333, 0.5, 0.2369], ["N", 0.0, 0.8333, 0.2369], ["N", 1.0, 0.3333, 0.2369], ["H", 0.3333, 1.0, 0.2588], ["H", 0.1667, 0.1667, 0.2588], ["H", 0.3333, 0.5, 0.2588], ["H", 0.5, 0.8333, 0.2588], ["H", 0.6667, 0.6667, 0.2588], ["H", 0.6667, 0.1667, 0.2588], ["H", 0.8333, 0.5, 0.2588], ["H", 0.0, 0.8333, 0.2588], ["H", 1.0, 0.3333, 0.2588], ["Hf", 0.6262, 0.9577, 0.6664], ["O", 0.4831, 0.8053, 0.6928], ["O", 0.669, 0.0963, 0.8118], ["O", 0.9157, 0.999, 0.8018], ["Sc", 0.1902, 0.5048, 0.6623], ["O", 0.1593, 0.7595, 0.8701], ["O", 0.1878, 0.4983, 0.7765], ["O", 0.8686, 0.1692, 0.9582], ["O", 0.6843, 0.4616, 0.9102], ["O", 0.6988, 0.6563, 0.8558], ["O", 0.2584, 0.1214, 0.8568], ["Hf", 0.8301, 0.829, 0.6663], ["O", 0.2863, 0.3952, 0.8566], ["O", 0.1697, 0.4933, 0.9075], ["Hf", 0.5236, 0.8611, 0.9339], ["O", 0.037, 0.1494, 0.8511], ["Hf", 0.4816, 0.6191, 0.7132], ["O", 0.3029, 0.4626, 0.6914], ["Hf", 0.6317, 0.4713, 0.6682], ["O", 0.3753, 0.6835, 0.9585], ["O", 0.787, 0.0679, 0.748], ["O", 0.0972, 0.2723, 0.7421], ["O", 0.4006, 0.5435, 0.8063], ["Hf", 0.1108, 0.4633, 0.733], ["O", 0.7813, 0.4122, 0.8035], ["Hf", 0.3485, 0.5211, 0.9324], ["O", 0.6381, 0.1341, 0.6875], ["O", 0.6011, 0.8595, 0.7902], ["O", 0.8682, 0.866, 0.9015], ["O", 0.3649, 0.1707, 0.9605], ["Hf", 0.6227, 0.0411, 0.7697], ["O", 0.8165, 0.2372, 0.8641], ["Hf", 0.1799, 0.7736, 0.8272], ["O", 0.3134, 0.6444, 0.7339], ["Sc", 0.5954, 0.2653, 0.8131], ["Hf", 0.2646, 0.2865, 0.7608], ["O", 0.182, 0.3844, 0.9598], ["O", 0.9645, 0.9543, 0.64], ["O", 0.3945, 0.936, 0.8452], ["Hf", 0.4565, 0.1273, 0.6681], ["O", 0.1168, 0.1228, 0.6959], ["O", 0.6693, 0.832, 0.6417], ["O", 0.8573, 0.5057, 0.8602], ["Hf", 0.8178, 0.2995, 0.6704], ["O", 0.4476, 0.9199, 0.7469], ["O", 0.472, 0.3017, 0.6877], ["Hf", 0.5277, 0.8788, 0.8309], ["O", 0.5838, 0.439, 0.8221], ["O", 0.7775, 0.7035, 0.7911], ["O", 0.9846, 0.4695, 0.6448], ["Hf", 0.1174, 0.9603, 0.7172], ["O", 0.0002, 0.9941, 0.9608], ["Hf", 0.8519, 0.5356, 0.9393], ["O", 0.9784, 0.4777, 0.9614], ["O", 0.2091, 0.9543, 0.804], ["Hf", 0.3165, 0.986, 0.9407], ["O", 0.4904, 0.9923, 0.6418], ["Sc", 0.9764, 0.4719, 0.7924], ["Sc", 0.3168, 0.9872, 0.7685], ["Hf", 0.1946, 0.2304, 0.8827], ["O", 0.719, 0.9427, 0.8497], ["O", 0.4789, 0.4826, 0.9591], ["O", 0.0122, 0.8512, 0.845], ["O", 0.5149, 0.1468, 0.7765], ["Hf", 0.0095, 0.3387, 0.9354], ["O", 0.18, 0.8394, 0.7391], ["Hf", 0.4052, 0.6644, 0.7752], ["O", 0.1137, 0.768, 0.64], ["O", 0.9755, 0.8007, 0.6909], ["O", 0.5919, 0.736, 0.7468], ["O", 0.7943, 0.1461, 0.6425], ["Hf", 0.8707, 0.0001, 0.9342], ["O", 0.6463, 0.3074, 0.6437], ["Hf", 0.7186, 0.3306, 0.8818], ["O", 0.673, 0.3639, 0.9613], ["Sc", 0.4877, 0.5283, 0.8426], ["O", 0.6898, 0.9583, 0.9079], ["O", 0.0017, 0.6578, 0.8065], ["O", 0.4872, 0.4594, 0.6415], ["O", 0.6868, 0.8765, 0.9599], ["O", 0.3538, 0.3531, 0.9111], ["O", 0.3434, 0.7801, 0.8007], ["Hf", 0.8587, 0.1421, 0.835], ["O", 0.1393, 0.6239, 0.6947], ["Hf", 0.6763, 0.7963, 0.8808], ["O", 0.4877, 0.9877, 0.9611], ["O", 0.5083, 0.1897, 0.9086], ["Hf", 0.9953, 0.6482, 0.6696], ["O", 0.9637, 0.3027, 0.6983], ["O", 0.8898, 0.3898, 0.9096], ["O", 0.3064, 0.9747, 0.6926], ["Hf", 0.3844, 0.0535, 0.8769], ["O", 0.3236, 0.1519, 0.6423], ["O", 0.2593, 0.1126, 0.7467], ["Sc", 0.2793, 0.284, 0.6694], ["O", 0.8115, 0.646, 0.6443], ["O", 0.4079, 0.47, 0.7457], ["Hf", 0.0532, 0.5542, 0.8801], ["Hf", 0.5117, 0.3393, 0.9356], ["O", 0.9891, 0.6595, 0.9091], ["O", 0.0271, 0.1847, 0.9115], ["Hf", 0.3177, 0.8127, 0.7134], ["Hf", 0.7966, 0.5932, 0.8239], ["O", 0.9573, 0.4619, 0.7498], ["O", 0.3219, 0.6507, 0.6402], ["O", 0.509, 0.6851, 0.9106], ["O", 0.1688, 0.3296, 0.642], ["O", 0.2094, 0.0054, 0.9054], ["Sc", 0.0303, 0.8347, 0.8889], ["O", 0.8111, 0.4715, 0.6849], ["O", 0.8383, 0.6719, 0.962], ["O", 0.213, 0.2386, 0.8009], ["O", 0.6458, 0.639, 0.6899], ["O", 0.5545, 0.2137, 0.855], ["Hf", 0.7879, 0.8601, 0.7719], ["Hf", 0.0933, 0.0347, 0.8237], ["O", 0.1323, 0.5539, 0.8388], ["O", 0.9468, 0.9466, 0.7388], ["O", 0.3974, 0.9139, 0.9088], ["O", 0.4911, 0.7148, 0.8537], ["Sc", 0.1866, 0.4086, 0.8199], ["Hf", 0.9387, 0.1164, 0.7176], ["O", 0.7987, 0.9732, 0.689], ["O", 0.9786, 0.3021, 0.8091], ["O", 0.1745, 0.835, 0.9617]]}, "structure_after_r2scan": {"lattice_angstrom": [[9.567, 5.524, 0.0], [-9.567, 5.524, 0.0], [0.0, 0.0, 46.549]], "sites_fractional": [["Ga", 0.9978, 0.496, 0.6033], ["Ga", 0.1591, 0.8239, 0.6031], ["Ga", 0.9956, 0.9948, 0.602], ["Ga", 0.1646, 0.3301, 0.6026], ["Ga", 0.3314, 0.6636, 0.602], ["Ga", 0.3278, 0.1618, 0.6026], ["Ga", 0.4936, 0.4937, 0.6028], ["Ga", 0.6639, 0.8303, 0.6016], ["Ga", 0.4941, 0.9954, 0.6017], ["Ga", 0.66, 0.3267, 0.6028], ["Ga", 0.8307, 0.6642, 0.6029], ["Ga", 0.8278, 0.1612, 0.6031], ["N", 0.1621, 0.6599, 0.5884], ["N", 0.326, 0.9933, 0.5895], ["N", 0.1625, 0.1627, 0.5892], ["N", 0.3308, 0.4959, 0.5884], ["N", 0.4981, 0.8314, 0.5886], ["N", 0.4958, 0.3275, 0.5887], ["N", 0.6629, 0.6622, 0.5895], ["N", 0.8299, 0.998, 0.5885], ["N", 0.6622, 0.163, 0.5888], ["N", 0.8297, 0.4956, 0.5903], ["N", 0.9953, 0.8279, 0.5884], ["N", 0.9956, 0.3285, 0.5898], ["Ga", 0.166, 0.6658, 0.547], ["Ga", 0.332, 0.999, 0.5472], ["Ga", 0.1663, 0.1664, 0.5471], ["Ga", 0.3332, 0.4996, 0.5469], ["Ga", 0.4997, 0.8331, 0.5468], ["Ga", 0.4996, 0.3327, 0.547], ["Ga", 0.6662, 0.6659, 0.5472], ["Ga", 0.8331, 0.0003, 0.5469], ["Ga", 0.6664, 0.1665, 0.547], ["Ga", 0.8331, 0.4996, 0.5475], ["Ga", 0.9995, 0.8325, 0.5469], ["Ga", 0.9995, 0.3328, 0.5474], ["N", 0.0, 0.5, 0.5332], ["N", 0.1667, 0.8333, 0.5332], ["N", 0.0, 0.0, 0.5332], ["N", 0.1667, 0.3333, 0.5332], ["N", 0.3333, 0.6667, 0.5332], ["N", 0.3333, 0.1667, 0.5332], ["N", 0.5, 0.5, 0.5332], ["N", 0.6667, 0.8333, 0.5332], ["N", 0.5, 0.0, 0.5332], ["N", 0.6667, 0.3333, 0.5332], ["N", 0.8333, 0.6667, 0.5332], ["N", 0.8333, 0.1667, 0.5332], ["Ga", 0.0, 0.5, 0.4912], ["Ga", 0.1667, 0.8333, 0.4912], ["Ga", 0.0, 0.0, 0.4912], ["Ga", 0.1667, 0.3333, 0.4912], ["Ga", 0.3333, 0.6667, 0.4912], ["Ga", 0.3333, 0.1667, 0.4912], ["Ga", 0.5, 0.5, 0.4912], ["Ga", 0.6667, 0.8333, 0.4912], ["Ga", 0.5, 0.0, 0.4912], ["Ga", 0.6667, 0.3333, 0.4912], ["Ga", 0.8333, 0.6667, 0.4912], ["Ga", 0.8333, 0.1667, 0.4912], ["N", 0.1667, 0.6667, 0.4774], ["N", 0.3333, 1.0, 0.4774], ["N", 0.1667, 0.1667, 0.4774], ["N", 0.3333, 0.5, 0.4774], ["N", 0.5, 0.8333, 0.4774], ["N", 0.5, 0.3333, 0.4774], ["N", 0.6667, 0.6667, 0.4774], ["N", 0.8333, 1.0, 0.4774], ["N", 0.6667, 0.1667, 0.4774], ["N", 0.8333, 0.5, 0.4774], ["N", 0.0, 0.8333, 0.4774], ["N", 1.0, 0.3333, 0.4774], ["Ga", 0.1667, 0.6667, 0.4354], ["Ga", 0.3333, 1.0, 0.4354], ["Ga", 0.1667, 0.1667, 0.4354], ["Ga", 0.3333, 0.5, 0.4354], ["Ga", 0.5, 0.8333, 0.4354], ["Ga", 0.5, 0.3333, 0.4354], ["Ga", 0.6667, 0.6667, 0.4354], ["Ga", 0.8333, 1.0, 0.4354], ["Ga", 0.6667, 0.1667, 0.4354], ["Ga", 0.8333, 0.5, 0.4354], ["Ga", 0.0, 0.8333, 0.4354], ["Ga", 1.0, 0.3333, 0.4354], ["N", 0.0, 0.5, 0.4216], ["N", 0.1667, 0.8333, 0.4216], ["N", 0.0, 0.0, 0.4216], ["N", 0.1667, 0.3333, 0.4216], ["N", 0.3333, 0.6667, 0.4216], ["N", 0.3333, 0.1667, 0.4216], ["N", 0.5, 0.5, 0.4216], ["N", 0.6667, 0.8333, 0.4216], ["N", 0.5, 0.0, 0.4216], ["N", 0.6667, 0.3333, 0.4216], ["N", 0.8333, 0.6667, 0.4216], ["N", 0.8333, 0.1667, 0.4216], ["Ga", 0.0, 0.5, 0.3796], ["Ga", 0.1667, 0.8333, 0.3796], ["Ga", 0.0, 0.0, 0.3796], ["Ga", 0.1667, 0.3333, 0.3796], ["Ga", 0.3333, 0.6667, 0.3796], ["Ga", 0.3333, 0.1667, 0.3796], ["Ga", 0.5, 0.5, 0.3796], ["Ga", 0.6667, 0.8333, 0.3796], ["Ga", 0.5, 0.0, 0.3796], ["Ga", 0.6667, 0.3333, 0.3796], ["Ga", 0.8333, 0.6667, 0.3796], ["Ga", 0.8333, 0.1667, 0.3796], ["N", 0.1667, 0.6667, 0.3658], ["N", 0.3333, 1.0, 0.3658], ["N", 0.1667, 0.1667, 0.3658], ["N", 0.3333, 0.5, 0.3658], ["N", 0.5, 0.8333, 0.3658], ["N", 0.5, 0.3333, 0.3658], ["N", 0.6667, 0.6667, 0.3658], ["N", 0.8333, 1.0, 0.3658], ["N", 0.6667, 0.1667, 0.3658], ["N", 0.8333, 0.5, 0.3658], ["N", 0.0, 0.8333, 0.3658], ["N", 1.0, 0.3333, 0.3658], ["H", 0.3333, 1.0, 0.3439], ["H", 0.1667, 0.1667, 0.3439], ["H", 0.3333, 0.5, 0.3439], ["H", 0.5, 0.8333, 0.3439], ["H", 0.6667, 0.6667, 0.3439], ["H", 0.6667, 0.1667, 0.3439], ["H", 0.8333, 0.5, 0.3439], ["H", 0.0, 0.8333, 0.3439], ["H", 1.0, 0.3333, 0.3439], ["Ga", 0.0026, 0.5024, 0.0011], ["Ga", 0.1676, 0.8352, 0.0007], ["Ga", 0.0049, 0.0021, 0.0001], ["Ga", 0.1731, 0.3421, 0.9996], ["Ga", 0.3407, 0.6732, 0.999], ["Ga", 0.3393, 0.172, 0.0012], ["Ga", 0.5038, 0.5047, 0.9995], ["Ga", 0.6732, 0.8418, 0.9995], ["Ga", 0.5027, 0.0037, 0.0008], ["Ga", 0.6723, 0.3402, 0.0005], ["Ga", 0.8376, 0.6736, 0.0007], ["Ga", 0.8401, 0.1692, 0.9987], ["N", 0.1721, 0.6688, 0.0131], ["N", 0.3364, 0.0039, 0.0145], ["N", 0.1722, 0.1738, 0.0128], ["N", 0.3389, 0.5065, 0.0137], ["N", 0.5047, 0.8381, 0.0139], ["N", 0.505, 0.3394, 0.0142], ["N", 0.6684, 0.6722, 0.013], ["N", 0.839, 0.0053, 0.0141], ["N", 0.6729, 0.1713, 0.0124], ["N", 0.8379, 0.5054, 0.0147], ["N", 0.0041, 0.8373, 0.0148], ["N", 0.0039, 0.3356, 0.0137], ["Ga", 0.1678, 0.6669, 0.0554], ["Ga", 0.3336, 0.0003, 0.056], ["Ga", 0.1671, 0.1677, 0.0553], ["Ga", 0.3341, 0.501, 0.0555], ["Ga", 0.5006, 0.8336, 0.0556], ["Ga", 0.5008, 0.3345, 0.0558], ["Ga", 0.6666, 0.6675, 0.0553], ["Ga", 0.8339, 0.0007, 0.0556], ["Ga", 0.668, 0.1673, 0.0552], ["Ga", 0.8339, 0.5009, 0.056], ["Ga", 0.0004, 0.8338, 0.056], ["Ga", 0.0002, 0.3331, 0.0556], ["N", 0.0, 0.5, 0.0695], ["N", 0.1667, 0.8333, 0.0695], ["N", 0.0, 0.0, 0.0695], ["N", 0.1667, 0.3333, 0.0695], ["N", 0.3333, 0.6667, 0.0695], ["N", 0.3333, 0.1667, 0.0695], ["N", 0.5, 0.5, 0.0695], ["N", 0.6667, 0.8333, 0.0695], ["N", 0.5, 0.0, 0.0695], ["N", 0.6667, 0.3333, 0.0695], ["N", 0.8333, 0.6667, 0.0695], ["N", 0.8333, 0.1667, 0.0695], ["Ga", 0.0, 0.5, 0.1116], ["Ga", 0.1667, 0.8333, 0.1116], ["Ga", 0.0, 0.0, 0.1116], ["Ga", 0.1667, 0.3333, 0.1116], ["Ga", 0.3333, 0.6667, 0.1116], ["Ga", 0.3333, 0.1667, 0.1116], ["Ga", 0.5, 0.5, 0.1116], ["Ga", 0.6667, 0.8333, 0.1116], ["Ga", 0.5, 0.0, 0.1116], ["Ga", 0.6667, 0.3333, 0.1116], ["Ga", 0.8333, 0.6667, 0.1116], ["Ga", 0.8333, 0.1667, 0.1116], ["N", 0.1667, 0.6667, 0.1253], ["N", 0.3333, 1.0, 0.1253], ["N", 0.1667, 0.1667, 0.1253], ["N", 0.3333, 0.5, 0.1253], ["N", 0.5, 0.8333, 0.1253], ["N", 0.5, 0.3333, 0.1253], ["N", 0.6667, 0.6667, 0.1253], ["N", 0.8333, 1.0, 0.1253], ["N", 0.6667, 0.1667, 0.1253], ["N", 0.8333, 0.5, 0.1253], ["N", 0.0, 0.8333, 0.1253], ["N", 1.0, 0.3333, 0.1253], ["Ga", 0.1667, 0.6667, 0.1674], ["Ga", 0.3333, 1.0, 0.1674], ["Ga", 0.1667, 0.1667, 0.1674], ["Ga", 0.3333, 0.5, 0.1674], ["Ga", 0.5, 0.8333, 0.1674], ["Ga", 0.5, 0.3333, 0.1674], ["Ga", 0.6667, 0.6667, 0.1674], ["Ga", 0.8333, 1.0, 0.1674], ["Ga", 0.6667, 0.1667, 0.1674], ["Ga", 0.8333, 0.5, 0.1674], ["Ga", 0.0, 0.8333, 0.1674], ["Ga", 1.0, 0.3333, 0.1674], ["N", 0.0, 0.5, 0.1811], ["N", 0.1667, 0.8333, 0.1811], ["N", 0.0, 0.0, 0.1811], ["N", 0.1667, 0.3333, 0.1811], ["N", 0.3333, 0.6667, 0.1811], ["N", 0.3333, 0.1667, 0.1811], ["N", 0.5, 0.5, 0.1811], ["N", 0.6667, 0.8333, 0.1811], ["N", 0.5, 0.0, 0.1811], ["N", 0.6667, 0.3333, 0.1811], ["N", 0.8333, 0.6667, 0.1811], ["N", 0.8333, 0.1667, 0.1811], ["Ga", 0.0, 0.5, 0.2232], ["Ga", 0.1667, 0.8333, 0.2232], ["Ga", 0.0, 0.0, 0.2232], ["Ga", 0.1667, 0.3333, 0.2232], ["Ga", 0.3333, 0.6667, 0.2232], ["Ga", 0.3333, 0.1667, 0.2232], ["Ga", 0.5, 0.5, 0.2232], ["Ga", 0.6667, 0.8333, 0.2232], ["Ga", 0.5, 0.0, 0.2232], ["Ga", 0.6667, 0.3333, 0.2232], ["Ga", 0.8333, 0.6667, 0.2232], ["Ga", 0.8333, 0.1667, 0.2232], ["N", 0.1667, 0.6667, 0.2369], ["N", 0.3333, 1.0, 0.2369], ["N", 0.1667, 0.1667, 0.2369], ["N", 0.3333, 0.5, 0.2369], ["N", 0.5, 0.8333, 0.2369], ["N", 0.5, 0.3333, 0.2369], ["N", 0.6667, 0.6667, 0.2369], ["N", 0.8333, 1.0, 0.2369], ["N", 0.6667, 0.1667, 0.2369], ["N", 0.8333, 0.5, 0.2369], ["N", 0.0, 0.8333, 0.2369], ["N", 1.0, 0.3333, 0.2369], ["H", 0.3333, 1.0, 0.2588], ["H", 0.1667, 0.1667, 0.2588], ["H", 0.3333, 0.5, 0.2588], ["H", 0.5, 0.8333, 0.2588], ["H", 0.6667, 0.6667, 0.2588], ["H", 0.6667, 0.1667, 0.2588], ["H", 0.8333, 0.5, 0.2588], ["H", 0.0, 0.8333, 0.2588], ["H", 1.0, 0.3333, 0.2588], ["Hf", 0.6306, 0.9671, 0.6667], ["O", 0.4872, 0.8171, 0.6936], ["O", 0.6793, 0.1022, 0.8117], ["O", 0.9208, 0.009, 0.8015], ["Sc", 0.1924, 0.5138, 0.6625], ["O", 0.1642, 0.7742, 0.8686], ["O", 0.2098, 0.4802, 0.7756], ["O", 0.8724, 0.1761, 0.9585], ["O", 0.6862, 0.4567, 0.9098], ["O", 0.7076, 0.6623, 0.8581], ["O", 0.2584, 0.1111, 0.8558], ["Hf", 0.8345, 0.8378, 0.6663], ["O", 0.2953, 0.3886, 0.8582], ["O", 0.1759, 0.5031, 0.9086], ["Hf", 0.5222, 0.8636, 0.9342], ["O", 0.0422, 0.147, 0.8522], ["Hf", 0.4883, 0.6358, 0.7121], ["O", 0.3036, 0.4733, 0.6925], ["Hf", 0.6365, 0.4806, 0.6683], ["O", 0.3783, 0.6859, 0.9591], ["O", 0.7927, 0.0812, 0.7476], ["O", 0.1002, 0.2768, 0.741], ["O", 0.4157, 0.5381, 0.8076], ["Hf", 0.1237, 0.4722, 0.7323], ["O", 0.7941, 0.4225, 0.8044], ["Hf", 0.3522, 0.524, 0.9326], ["O", 0.6432, 0.1444, 0.6876], ["O", 0.6122, 0.8669, 0.789], ["O", 0.8694, 0.8708, 0.9028], ["O", 0.3672, 0.1748, 0.9615], ["Hf", 0.6284, 0.0496, 0.7697], ["O", 0.8292, 0.244, 0.8638], ["Hf", 0.2023, 0.7734, 0.8263], ["O", 0.3209, 0.6588, 0.7359], ["Sc", 0.609, 0.2737, 0.8143], ["Hf", 0.2666, 0.3082, 0.7628], ["O", 0.1845, 0.3885, 0.9603], ["O", 0.9693, 0.9641, 0.6403], ["O", 0.4072, 0.9358, 0.8445], ["Hf", 0.4611, 0.1368, 0.6684], ["O", 0.1215, 0.1341, 0.6948], ["O", 0.6718, 0.8406, 0.6418], ["O", 0.8722, 0.516, 0.8604], ["Hf", 0.8223, 0.31, 0.6704], ["O", 0.4515, 0.9383, 0.7472], ["O", 0.4777, 0.3116, 0.688], ["Hf", 0.5397, 0.8793, 0.83], ["O", 0.6031, 0.4473, 0.8259], ["O", 0.7889, 0.7159, 0.7918], ["O", 0.9885, 0.4784, 0.6449], ["Hf", 0.1248, 0.9764, 0.7169], ["O", 0.9972, 0.9962, 0.9615], ["Hf", 0.8544, 0.5375, 0.9389], ["O", 0.9801, 0.481, 0.9615], ["O", 0.215, 0.9524, 0.8044], ["Hf", 0.3175, 0.9943, 0.9399], ["O", 0.4947, 0.0015, 0.642], ["Sc", 0.9846, 0.4773, 0.7941], ["Sc", 0.3239, 0.012, 0.7683], ["Hf", 0.1968, 0.2181, 0.8842], ["O", 0.7264, 0.9482, 0.8504], ["O", 0.4819, 0.4848, 0.9594], ["O", 0.9891, 0.8474, 0.8445], ["O", 0.524, 0.1591, 0.7781], ["Hf", 0.0146, 0.3436, 0.9353], ["O", 0.1853, 0.857, 0.7398], ["Hf", 0.4233, 0.6555, 0.7752], ["O", 0.12, 0.7777, 0.6408], ["O", 0.9807, 0.8121, 0.691], ["O", 0.6054, 0.7443, 0.7458], ["O", 0.7994, 0.1549, 0.6428], ["Hf", 0.8712, 0.0051, 0.9347], ["O", 0.6515, 0.3174, 0.6437], ["Hf", 0.7335, 0.3404, 0.8803], ["O", 0.6753, 0.3665, 0.9613], ["Sc", 0.4984, 0.5286, 0.8451], ["O", 0.6896, 0.9629, 0.9085], ["O", 0.0163, 0.6653, 0.808], ["O", 0.4908, 0.4678, 0.6417], ["O", 0.6865, 0.8824, 0.9605], ["O", 0.3532, 0.3533, 0.9121], ["O", 0.3545, 0.7648, 0.8015], ["Hf", 0.8684, 0.1455, 0.8346], ["O", 0.1446, 0.6346, 0.6953], ["Hf", 0.68, 0.8027, 0.8816], ["O", 0.4857, 0.99, 0.9611], ["O", 0.4885, 0.1805, 0.91], ["Hf", 0.0003, 0.659, 0.6703], ["O", 0.9681, 0.3144, 0.6983], ["O", 0.8975, 0.3967, 0.9092], ["O", 0.3132, 0.9873, 0.6933], ["Hf", 0.3859, 0.0491, 0.8763], ["O", 0.3286, 0.1613, 0.6426], ["O", 0.2606, 0.1319, 0.7471], ["Sc", 0.2846, 0.2942, 0.6698], ["O", 0.8161, 0.6544, 0.6443], ["O", 0.4199, 0.487, 0.7459], ["Hf", 0.0655, 0.5681, 0.8809], ["Hf", 0.5126, 0.3396, 0.9356], ["O", 0.9961, 0.6685, 0.9094], ["O", 0.0322, 0.1883, 0.9123], ["Hf", 0.3198, 0.8238, 0.7152], ["Hf", 0.8143, 0.6128, 0.8255], ["O", 0.9816, 0.4816, 0.7513], ["O", 0.3263, 0.6592, 0.6405], ["O", 0.5116, 0.6887, 0.911], ["O", 0.1742, 0.3398, 0.6423], ["O", 0.2039, 0.0143, 0.905], ["Sc", 0.0264, 0.8389, 0.888], ["O", 0.8155, 0.4814, 0.6853], ["O", 0.8393, 0.6711, 0.962], ["O", 0.218, 0.2384, 0.802], ["O", 0.6497, 0.6488, 0.6893], ["O", 0.5618, 0.2118, 0.8565], ["Hf", 0.7975, 0.8695, 0.7714], ["Hf", 0.0954, 0.0314, 0.8237], ["O", 0.147, 0.5608, 0.8402], ["O", 0.9534, 0.9594, 0.7385], ["O", 0.3927, 0.912, 0.9087], ["O", 0.4995, 0.717, 0.8537], ["Sc", 0.1999, 0.4085, 0.8221], ["Hf", 0.9423, 0.1265, 0.717], ["O", 0.8007, 0.9793, 0.689], ["O", 0.9936, 0.3114, 0.8106], ["O", 0.1779, 0.8447, 0.9619]]}, "definitions": "The barrier for holes is the channel's valence edge less the insulator's, and that for electrons is the insulator's conduction edge less the channel's. By our own rule, the glass's valence edge passes over one filled level for every 20 anions, which in oxides usually puts it 0.2 to 0.7 eV under the highest, and with nitrogen can put it further. Its conduction edge passes over up to as many empty levels that are spread over fewer than ten atoms.", "run_times": ["r²SCAN and HSE06 on the channel's crystal (4 atoms): 11 s on 16 vCPUs (Intel Xeon).", "melt, quench and vibrations of the glass with PET-MAD, 6 runs (87 atoms): 2,039 to 2,196 s each on 4 vCPUs (AMD EPYC).", "r²SCAN relaxation of the glass in the DFT code, 6 runs (87 atoms): 123 to 295 s each on 16 vCPUs (AMD EPYC, Intel Xeon).", "levels of the glass in the DFT code, once with HSE06 and twice with dielectric-dependent PBE0, 6 runs (87 atoms): 292 to 955 s each on 16 vCPUs (AMD EPYC, Intel Xeon).", "melt and quench of the insulator on the channel with PET-MAD, 10 runs (293 atoms): 838 to 5,181 s each on 16 vCPUs (AMD EPYC, Intel Xeon).", "r²SCAN relaxation of the stack in the DFT code, 10 runs (383 atoms): 419 to 1,387 s each on 16 vCPUs (AMD EPYC, Intel Xeon)."]}